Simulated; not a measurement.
{"series": "Wet etching by acetic acid, with 3 further water molecules: MO₂(OH)–OMO₂OH", "what_changes": "the element M", "about": "These values are gathered from the members' own records, and the series may have further members that aren't given here. A pair of members is compared in the methods that have both. The methods disagree on it if two put it in opposite orders, each by more than any stated margin, and it's otherwise too close to tell if one is within that margin. Signs are counted likewise. A percentage is null where the mean size is within the margin. Agreement between methods doesn't show that they're right.", "quantities": [{"quantity": "the free-energy barrier at 25 °C, in kJ/mol, as the largest rise from the separate reactants, their complex or an intermediate", "methods_and_checks": ["Each cluster is a free molecule, whose name gives the bond that breaks after a dash, or as atoms 1 and 2 of its SMILES, and one step's rate isn't a film's etch rate. The functionals' values are def2-TZVPD single points by PySCF 2.15.1, in SMD water unless another continuum is named, on B3LYP-D4's structures, which a learned potential proposed, and with B3LYP-D4's vibrations. Any CCSD(T) is Psi4 1.11's DLPNO, with MP2's correction to the basis limit and ωB97M-V's solvation. The separate reactants are the cluster alone, and the etchant with its waters, each at 1 mol/L but for water, which is pure. Every method's barrier is along the path whose top is the lowest found by ωB97M-V, though it may start from a minimum beside that path, and every method's highest free energy is on that same path, which needn't be the lowest by the other methods. These calculations missed their check against measurements. ωB97M-V's barriers are 13 kJ/mol (17%) off on average for molecules in water, and order 49 of 53 clearly different pairs rightly, but its differences are about as far off as the measured ones are large. Against films' etch rates it's 27 kJ/mol (30%) off for Si, Ge and their compounds, and 44 (54%) too low for metals' oxides. It orders only 24 of 35 clear pairs of films rightly, and wrongly makes nitride faster than silica in dilute HF, and Ge slower than Si in H₂O₂.", "A metal starts with at most four neighbours here, fewer than it has in many solids, and so may react far more easily than its film. Its levels include its uptake of water, which is taken to be fast, so they aren't like for like with a nonmetal's. It can take up only the case's own few waters, which it shares with any second metal, so it may still have too few."], "members": [{"member": "MoO₂(OH)–OMoO₂OH", "note": "Binding first.", "ωB97M-V": 42.1, "PBE0-D3(BJ)": 36.9, "r²SCAN-D4": 34.6, "LC-ωPBE-D3(BJ)": 40.7, "ωB97M-V in C-PCM": 57.3}, {"member": "WO₂(OH)–OWO₂OH", "note": "Binding first.", "ωB97M-V": 42.4, "PBE0-D3(BJ)": 40.2, "r²SCAN-D4": 40.7, "LC-ωPBE-D3(BJ)": 45.0, "ωB97M-V in C-PCM": 38.2}], "agreement": {"margin": 4.0, "all methods": {"on_each_member's_sign": {"agree": 2, "disagree": 0}, "on_each_pair's_order": {"agree": 0, "disagree": 1}}, "PBE0-D3(BJ) against ωB97M-V": {"on_each_member's_sign": {"agree": 2, "disagree": 0}, "on_each_pair's_order": {"agree": 0, "disagree": 0, "too_close_to_tell": 1}, "mean_difference": -3.7, "mean_absolute_difference_as_percent_of_the_mean_size": 8.8, "mean_absolute_difference_in_changes_between_members_as_percent_of_their_mean_size": null}, "r²SCAN-D4 against ωB97M-V": {"on_each_member's_sign": {"agree": 2, "disagree": 0}, "on_each_pair's_order": {"agree": 0, "disagree": 0, "too_close_to_tell": 1}, "mean_difference": -4.6, "mean_absolute_difference_as_percent_of_the_mean_size": 10.9, "mean_absolute_difference_in_changes_between_members_as_percent_of_their_mean_size": null}, "LC-ωPBE-D3(BJ) against ωB97M-V": {"on_each_member's_sign": {"agree": 2, "disagree": 0}, "on_each_pair's_order": {"agree": 0, "disagree": 0, "too_close_to_tell": 1}, "mean_difference": 0.6, "mean_absolute_difference_as_percent_of_the_mean_size": 4.7, "mean_absolute_difference_in_changes_between_members_as_percent_of_their_mean_size": null}, "ωB97M-V in C-PCM against ωB97M-V": {"on_each_member's_sign": {"agree": 2, "disagree": 0}, "on_each_pair's_order": {"agree": 0, "disagree": 0, "too_close_to_tell": 1}, "mean_difference": 5.5, "mean_absolute_difference_as_percent_of_the_mean_size": 23.0, "mean_absolute_difference_in_changes_between_members_as_percent_of_their_mean_size": null}}}, {"quantity": "the path's highest free energy above the separate reactants at 25 °C, in kJ/mol", "methods_and_checks": ["Each cluster is a free molecule, whose name gives the bond that breaks after a dash, or as atoms 1 and 2 of its SMILES, and one step's rate isn't a film's etch rate. The functionals' values are def2-TZVPD single points by PySCF 2.15.1, in SMD water unless another continuum is named, on B3LYP-D4's structures, which a learned potential proposed, and with B3LYP-D4's vibrations. Any CCSD(T) is Psi4 1.11's DLPNO, with MP2's correction to the basis limit and ωB97M-V's solvation. The separate reactants are the cluster alone, and the etchant with its waters, each at 1 mol/L but for water, which is pure. Every method's barrier is along the path whose top is the lowest found by ωB97M-V, though it may start from a minimum beside that path, and every method's highest free energy is on that same path, which needn't be the lowest by the other methods. These calculations missed their check against measurements. ωB97M-V's barriers are 13 kJ/mol (17%) off on average for molecules in water, and order 49 of 53 clearly different pairs rightly, but its differences are about as far off as the measured ones are large. Against films' etch rates it's 27 kJ/mol (30%) off for Si, Ge and their compounds, and 44 (54%) too low for metals' oxides. It orders only 24 of 35 clear pairs of films rightly, and wrongly makes nitride faster than silica in dilute HF, and Ge slower than Si in H₂O₂.", "A metal starts with at most four neighbours here, fewer than it has in many solids, and so may react far more easily than its film. Its levels include its uptake of water, which is taken to be fast, so they aren't like for like with a nonmetal's. It can take up only the case's own few waters, which it shares with any second metal, so it may still have too few."], "members": [{"member": "MoO₂(OH)–OMoO₂OH", "ωB97M-V": 31.7, "PBE0-D3(BJ)": 36.1, "r²SCAN-D4": 18.4, "LC-ωPBE-D3(BJ)": 31.0, "ωB97M-V in C-PCM": 24.9}, {"member": "WO₂(OH)–OWO₂OH", "ωB97M-V": -0.7, "PBE0-D3(BJ)": 13.0, "r²SCAN-D4": -7.5, "LC-ωPBE-D3(BJ)": -1.1, "ωB97M-V in C-PCM": -33.7}], "agreement": {"margin": 4.0, "all methods": {"on_each_member's_sign": {"agree": 1, "disagree": 1}, "on_each_pair's_order": {"agree": 1, "disagree": 0}}, "PBE0-D3(BJ) against ωB97M-V": {"on_each_member's_sign": {"agree": 1, "disagree": 0, "too_close_to_tell": 1}, "on_each_pair's_order": {"agree": 1, "disagree": 0}, "mean_difference": 9.05, "mean_absolute_difference_as_percent_of_the_mean_size": 55.9, "mean_absolute_difference_in_changes_between_members_as_percent_of_their_mean_size": 28.7}, "r²SCAN-D4 against ωB97M-V": {"on_each_member's_sign": {"agree": 1, "disagree": 0, "too_close_to_tell": 1}, "on_each_pair's_order": {"agree": 1, "disagree": 0}, "mean_difference": -10.1, "mean_absolute_difference_as_percent_of_the_mean_size": 62.0, "mean_absolute_difference_in_changes_between_members_as_percent_of_their_mean_size": 20.1}, "LC-ωPBE-D3(BJ) against ωB97M-V": {"on_each_member's_sign": {"agree": 1, "disagree": 0, "too_close_to_tell": 1}, "on_each_pair's_order": {"agree": 1, "disagree": 0}, "mean_difference": -0.55, "mean_absolute_difference_as_percent_of_the_mean_size": 3.4, "mean_absolute_difference_in_changes_between_members_as_percent_of_their_mean_size": 0.9}, "ωB97M-V in C-PCM against ωB97M-V": {"on_each_member's_sign": {"agree": 1, "disagree": 0, "too_close_to_tell": 1}, "on_each_pair's_order": {"agree": 1, "disagree": 0}, "mean_difference": -19.9, "mean_absolute_difference_as_percent_of_the_mean_size": 122.8, "mean_absolute_difference_in_changes_between_members_as_percent_of_their_mean_size": 80.9}}}, {"quantity": "the free energy of the whole reaction with the neutral reagent, between separate molecules with no explicit water at 25 °C, in kJ/mol", "methods_and_checks": ["Each cluster is a free molecule, whose name gives the bond that breaks after a dash, or as atoms 1 and 2 of its SMILES, and one step's rate isn't a film's etch rate. The functionals' values are def2-TZVPD single points by PySCF 2.15.1, in SMD water unless another continuum is named, on B3LYP-D4's structures, which a learned potential proposed, and with B3LYP-D4's vibrations. Any CCSD(T) is Psi4 1.11's DLPNO, with MP2's correction to the basis limit and ωB97M-V's solvation. The separate reactants are the cluster alone, and the etchant with its waters, each at 1 mol/L but for water, which is pure.", "Against eight measured equilibria, ωB97M-V's net reactions are 28 kJ/mol (109%) too favourable for the four in which HF replaces a borate's OH, and 6 (47%) off on average for the rest."], "members": [{"member": "MoO₂(OH)–OMoO₂OH", "ωB97M-V": 29.5, "PBE0-D3(BJ)": 33.3, "r²SCAN-D4": 30.5, "LC-ωPBE-D3(BJ)": 33.6, "CCSD(T)": 36.2, "ωB97M-V in C-PCM": 27.7}, {"member": "WO₂(OH)–OWO₂OH", "ωB97M-V": 33.5, "PBE0-D3(BJ)": 35.3, "r²SCAN-D4": 33.4, "LC-ωPBE-D3(BJ)": 36.2, "CCSD(T)": 39.1, "ωB97M-V in C-PCM": 30.6}], "agreement": {"margin": 4.0, "all methods": {"on_each_member's_sign": {"agree": 2, "disagree": 0}, "on_each_pair's_order": {"agree": 0, "disagree": 0, "too_close_to_tell": 1}}, "PBE0-D3(BJ) against ωB97M-V": {"on_each_member's_sign": {"agree": 2, "disagree": 0}, "on_each_pair's_order": {"agree": 0, "disagree": 0, "too_close_to_tell": 1}, "mean_difference": 2.8, "mean_absolute_difference_as_percent_of_the_mean_size": 8.9, "mean_absolute_difference_in_changes_between_members_as_percent_of_their_mean_size": null}, "r²SCAN-D4 against ωB97M-V": {"on_each_member's_sign": {"agree": 2, "disagree": 0}, "on_each_pair's_order": {"agree": 0, "disagree": 0, "too_close_to_tell": 1}, "mean_difference": 0.45, "mean_absolute_difference_as_percent_of_the_mean_size": 1.7, "mean_absolute_difference_in_changes_between_members_as_percent_of_their_mean_size": null}, "LC-ωPBE-D3(BJ) against ωB97M-V": {"on_each_member's_sign": {"agree": 2, "disagree": 0}, "on_each_pair's_order": {"agree": 0, "disagree": 0, "too_close_to_tell": 1}, "mean_difference": 3.4, "mean_absolute_difference_as_percent_of_the_mean_size": 10.8, "mean_absolute_difference_in_changes_between_members_as_percent_of_their_mean_size": null}, "CCSD(T) against ωB97M-V": {"on_each_member's_sign": {"agree": 2, "disagree": 0}, "on_each_pair's_order": {"agree": 0, "disagree": 0, "too_close_to_tell": 1}, "mean_difference": 6.15, "mean_absolute_difference_as_percent_of_the_mean_size": 19.5, "mean_absolute_difference_in_changes_between_members_as_percent_of_their_mean_size": null}, "ωB97M-V in C-PCM against ωB97M-V": {"on_each_member's_sign": {"agree": 2, "disagree": 0}, "on_each_pair's_order": {"agree": 0, "disagree": 0, "too_close_to_tell": 1}, "mean_difference": -2.35, "mean_absolute_difference_as_percent_of_the_mean_size": 7.5, "mean_absolute_difference_in_changes_between_members_as_percent_of_their_mean_size": null}}}]}